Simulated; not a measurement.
{"formula": "Sc2CoCu", "space_group": "P4/mmm", "property": "Bader charges", "method": {"name": "r²SCAN, with Bader's analysis of the density", "program": "our DFT code", "known_error": "In our tests on over 100 crystals, our DFT code's and VASP's mean charges of an element differed by 0.01 e in the median, and by about 0.3 e at most, in perchlorates, where our DFT code's match a calculation with all the electrons."}, "notes": ["A Bader charge is not an oxidation state: in a salt it's usually smaller, and in an alloy it also counts how the atoms share the space.", "Our own script averages the atoms' charges, and gives any maximum of the density on a bond between two like atoms of a non-metal or metalloid to those atoms.", "Electrons between the atoms, as in an electride, count as an atom's unless the density has a maximum there.", "The remaining notes are on the crystal's structure and ground state.", "r²SCAN puts the magnetic metals Cr, Fe and Co too low in energy beside many of their compounds, so one that has been made can seem unstable, most of all where that element is among its competing phases.", "r²SCAN can give a metal moments that are too large, or that the real one lacks, and can choose the wrong order."], "caution": "The crystal's structure or ground state is in some doubt; see the notes after the results.", "structure": {"cell": {"a": 4.494, "c": 3.239}, "sites": [["Sc", "2e", 0, 0.5, 0.5], ["Co", "1a", 0, 0, 0], ["Cu", "1c", 0.5, 0.5, 0]], "relaxed_in": "r²SCAN", "starting_structure": "a calculated one from the Alexandria database"}, "values": {"mean_charges_e": {"Sc": 1.46, "Co": -1.45, "Cu": -1.47}, "mean_basin_volumes_Å3": {"Sc": 11.2, "Co": 21.6, "Cu": 21.4}}, "ground_state": {"method": "r²SCAN", "program": "our DFT code", "energy_above_hull_meV_per_atom": 29, "magnetic_order": "ferromagnetic"}, "notes_on_the_results": {"notes": ["The remaining notes are on the crystal's structure and ground state.", "The crystal lies 29 meV per atom above another structure of this formula, one from Alexandria in space group P4/mmm too but with its atoms arranged differently."]}, "run_times": {"this_property": ["Our DFT code, r²SCAN single point with Bader charges (4 atoms, 3,328 k-points, spin-polarised): 54 s on 4 vCPUs (AMD EPYC)."]}}